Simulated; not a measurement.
{"formula": "CuRuO3", "space_group": "Im-3", "property": "magnetic ground state among collinear orders", "method": {"name": "r²SCAN", "program": "dft", "known_error": "On oxides and halides that come out as metals without a U in our tests, it told rightly whether a magnet has a net moment or is an antiferromagnet in 25 of 44, and gave moments to 32 of 38 that have no magnetic order. Its competing phases and elements may have used any of our builds. Put on one zero, their energies agreed within 0.13 meV per atom in nine of ten, but about one magnetic run in fifty ended in another state."}, "notes": ["The moments are spins alone, and a site's is that within a sphere whose radius is about 0.4 of its atom's shortest bond. That holds only a third to three quarters of a 4d or 5d ion's spin.", "A label such as Cu1 counts that element's sites, in the structure's order.", "r²SCAN binds monovalent Cu in oxides too weakly against divalent Cu and the metal, by about 0.1 eV for each Cu atom in our test against measurement. So it makes Cu₂O unstable against CuO and Cu, though the real one is stable.", "Without a U, r²SCAN can turn an insulating oxide or halide with moments into a metal.", "r²SCAN can give a metal moments that are too large, or that the real one lacks, and can choose the wrong order."], "caution": "Some of these results are doubtful; see the notes after them.", "structure": {"cell": {"a": 7.373}, "sites": [["Cu", "2a", 0, 0, 0], ["Cu", "6b", 0, 0.5, 0.5], ["Ru", "8c", 0.25, 0.25, 0.25], ["O", "24g", 0, 0.1739, 0.3103]], "relaxed_in": "r²SCAN", "starting_structure": "a calculated one from the Open Quantum Materials Database"}, "values": {"magnetic_order": "ferrimagnetic", "kind_of_order_is_decided_in_this_method": true, "net_moment_μB_per_formula_unit": 1.5, "magnetisation_T": 0.35, "site_moments_μB": {"Cu1": 0.15, "Cu2": -0.37, "Ru": 1.02, "O": 0.12}, "spin_polarisation_at_fermi_level_percent": -100, "whole_band_gap_of_the_insulating_spin_eV": 0.65, "list_of_orders": [{"order": "the ground state's order (spins opposed in all of the Cu2–Ru pairs at 3.19 Å and none of the Ru–Ru pairs at 3.69 Å)", "energy_meV_per_magnetic_atom": 0}, {"order": "parallel spins on Ru with Cu2 and the smaller Ru opposed", "energy_meV_per_magnetic_atom": 47}, {"order": "spins opposed in half of the Cu2–Ru pairs at 3.19 Å and 1/3 of the Ru–Ru pairs at 3.69 Å (0.2 μB on only 1/3 of the Cu)", "energy_meV_per_magnetic_atom": 71}]}, "ground_state": {"method": "r²SCAN", "program": "dft", "energy_above_hull_meV_per_atom": 94}, "notes_on_the_results": {"notes": ["By their coarse meshes of k-points, the list's energies can be several meV off.", "The polarisation is averaged over about 0.1 eV, and is negative since it favours the minority spin.", "This is the lowest state found from 13 collinear starts. The list's distances and energies, per Ru, are from rougher runs with fewer k-points, on the structure relaxed from parallel spins. Some spins of a parallel start turned over by themselves, so there is no relaxed parallel state to compare with. The list leaves out further states, from +96 up.", "It is a half-metal, with its gap in the majority spin.", "The ground state leaves out spin–orbit coupling, which is strong on Ru, and can change or remove the moments, and with them the order and any gap."]}}